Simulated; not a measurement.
{"formula": "ScW2Al4", "space_group": "I4/mmm", "property": "Bader charges", "method": {"name": "r²SCAN, with Bader's analysis of the density", "program": "our DFT code", "known_error": "In our tests on over 100 crystals, our DFT code's and VASP's mean charges of an element differed by 0.01 e in the median, and by about 0.3 e at most, in perchlorates, where our DFT code's match a calculation with all the electrons."}, "notes": ["A Bader charge is not an oxidation state: in a salt it's usually smaller, and in an alloy it also counts how the atoms share the space.", "Our own script averages the atoms' charges, and gives any maximum of the density on a bond between two like atoms of a non-metal or metalloid to those atoms.", "Electrons between the atoms, as in an electride, count as an atom's unless the density has a maximum there.", "The values leave out spin–orbit coupling."], "values": {"mean_charges_e": {"Sc": 1.5, "W": -2.72, "Al": 0.98}, "mean_basin_volumes_Å3": {"Sc": 11.8, "W": 29.9, "Al": 10.9}}, "structure": {"cell": {"a": 6.604, "c": 5.289}, "sites": [["Sc", "2a", 0, 0, 0], ["W", "4d", 0, 0.5, 0.25], ["Al", "8h", 0.304, 0.304, 0]], "relaxed_in": "r²SCAN", "starting_structure": "a calculated one, made by putting other elements into a structure from the Materials Project or the Crystallography Open Database and relaxing it with the learned potential PET-OMat"}, "ground_state": {"method": "r²SCAN", "program": "our DFT code", "energy_above_hull_meV_per_atom": 18, "magnetic_order": "none"}, "run_times": {"this_property": ["Our DFT code, r²SCAN single point with Bader charges (7 atoms, 768 k-points): 48 s on 4 vCPUs (AMD EPYC)."]}}